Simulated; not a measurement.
{"material": "amorphous Si₆₈Ca₃₂ oxynitride with 18% N", "nominal_atomic_percent": {"Ca": 12.59, "N": 10.92, "O": 49.73, "Si": 26.76}, "how_its_cells_were_made": "The learned potential PET-MAD-S 1.6 cooled 6 melts of about 100 atoms (starting temperature 3700 to 4100 K) at 82 to 91 K/ps, with its pressure corrected to DFT's, to 45% of their starting temperature, and then to 300 K in a few ps. VASP, in r²SCAN+rVV10 without spin, then relaxed each glass's atoms and volume at 0 K. Springs kept the hot anions from pairing. So fast a quench leaves more disorder than a real glass has, and the composition may really crystallise or unmix.", "cell": "Number 3 of 6. One cell's values scatter about the glass's.", "atoms_in_the_cell": {"Ca": 12, "N": 10, "O": 47, "Si": 25}, "structure": {"method": "A learned potential's quench, last relaxed in r²SCAN+rVV10 by our DFT code.", "cubic_cell_side_angstrom": 10.834, "positions_angstrom": {"Ca": [[3.83, 4.51, 4.28], [9.84, 2.88, 6.03], [3.9, 1.62, 8.4], [2.33, 4.43, 0.59], [3.53, 8.43, 5.95], [1.86, 7.66, 2.28], [8.97, 3.94, 3.05], [8.84, 3.13, 10.69], [0.95, 3.46, 8.55], [0.54, 6.17, 5.15], [5.56, 8.72, 2.14], [9.06, 9.12, 7.1]], "N": [[6.37, 6.68, 1.06], [5.84, 3.3, 3.64], [2.83, 0.11, 6.29], [8.29, 6.41, 7.36], [0.89, 6.37, 0.57], [1.69, 1.54, 1.9], [4.95, 0.22, 10.14], [8.53, 2.57, 8.17], [6.6, 4.61, 7.2], [9.07, 5.34, 1.17]], "O": [[10.08, 6.4, 9.24], [7.3, 8.95, 5.92], [3.04, 9.96, 1.09], [8.13, 10.57, 8.44], [10.67, 7.44, 6.85], [0.81, 8.48, 9.74], [6.16, 1.83, 8.0], [3.16, 4.07, 7.93], [4.53, 4.56, 1.73], [6.13, 6.97, 8.88], [8.68, 4.79, 5.13], [7.53, 8.23, 3.35], [3.9, 7.03, 2.07], [0.22, 2.98, 0.03], [2.67, 5.87, 6.02], [0.61, 0.27, 10.47], [10.63, 4.82, 7.1], [4.95, 1.38, 5.3], [7.3, 1.48, 10.31], [2.45, 2.22, 10.09], [4.16, 5.89, 10.45], [10.0, 8.61, 4.21], [1.71, 8.26, 4.68], [0.08, 6.13, 3.03], [7.09, 0.78, 3.84], [0.8, 1.88, 6.99], [1.1, 9.89, 2.85], [2.59, 2.27, 4.46], [8.51, 1.98, 1.94], [6.59, 6.46, 5.12], [0.29, 10.62, 5.36], [6.71, 10.76, 1.46], [3.43, 0.04, 3.52], [7.55, 5.09, 9.85], [0.54, 10.28, 7.86], [9.67, 7.94, 1.66], [5.29, 2.09, 1.18], [2.69, 10.19, 9.23], [7.33, 2.46, 5.75], [4.31, 8.42, 10.25], [5.13, 8.47, 4.37], [2.12, 4.13, 2.82], [3.8, 6.94, 8.0], [6.98, 4.04, 1.2], [1.69, 5.95, 8.83], [9.0, 10.29, 2.56], [0.02, 2.86, 3.9]], "Si": [[4.83, 6.09, 1.16], [1.19, 0.37, 6.63], [6.64, 8.09, 4.8], [1.22, 1.72, 0.21], [2.33, 0.02, 2.31], [7.51, 5.53, 0.66], [4.62, 7.08, 9.41], [0.6, 9.38, 4.35], [6.28, 1.99, 4.57], [1.48, 2.72, 3.26], [7.59, 5.54, 6.01], [6.02, 0.91, 0.32], [7.9, 0.62, 2.44], [5.71, 3.42, 2.0], [2.84, 5.61, 7.62], [10.3, 6.37, 1.56], [3.79, 9.96, 10.4], [7.63, 1.19, 8.71], [9.97, 6.22, 7.62], [0.7, 6.84, 9.82], [3.43, 0.92, 4.94], [1.08, 10.01, 9.36], [7.12, 5.76, 8.44], [7.12, 2.99, 7.3], [9.02, 8.72, 2.91]]}}, "density": {"method": "The volume that VASP's r²SCAN+rVV10 gave after the learned potential's quench.", "known_error": "It was 4% from the measured density (root mean square) in 45 oxide glasses and dense films.", "g_per_cm3": 2.71}, "thermal_conductivity": {"method": "Calculated by the harmonic theory of Allen and Feldman, in r²SCAN+rVV10 without spin, by our plane-wave PAW DFT code. That relaxed the cell's atoms again at its volume, to 0.003 eV/Å, and found its force constants by perturbation theory, at 500 eV and Γ. They were interpolated to 4×4×4 wavevectors, with the long-ranged forces of the Born charges. A mode's diffusivity sums its couplings to the others by the heat flux, and we gave that sum's delta function a Gaussian's standard deviation of 1.5 meV, which is four spacings of the lower half of the modes. The modes have Bose–Einstein statistics, and the structure is frozen at every temperature. Anharmonicity, the long free paths of sound waves, any electrons' heat and a film's interfaces are left out.", "known_error": "It usually reads low, and it failed its check on films. For about 55 bulk oxide glasses at room temperature, it gave a median 0.8 of the measured value, and 0.65 to 1.1 for eight in ten. About a quarter of those were measured as diffusivities, which we multiplied by our own heat capacities. For 19 oxide and nitride films the median was 0.8 too, but that range was 0.5 to 1.6, and it predicted the changes between one laboratory's films no better than assuming none. In–Zn and In–Ga–Zn oxides read 0.45 to 0.75, and no oxide of Hf or Zr could be checked. Other temperatures are nearly unchecked, and the cold values can be much lower still, as Si₃N₄'s was at 100 K.", "at_300_k_w_per_m_k": 0.871, "along_x_y_and_z_at_300_k_w_per_m_k": [0.749, 0.823, 1.04], "by_temperature_w_per_m_k": {"100 K": 0.449, "150 K": 0.621, "200 K": 0.735, "250 K": 0.813, "300 K": 0.871, "400 K": 0.948, "500 K": 0.995, "600 K": 1.03}}, "dielectric_response": {"method": "Perturbation theory in r²SCAN+rVV10 by our DFT code, on a shifted 2×2×2 mesh, with the ions' part from the harmonic modes at Γ. One soft mode can dominate that part in a cell.", "known_error": "These weren't themselves checked against measurements. In 356 oxide cells both constants were a median 2% above those of a method in VASP, whose static constant erred by about 25% against measured oxides. That one was 1.6 to 1.8 times too high for five of nine films with much La or Zr, and only 0.4 to 0.6 of the four highest measured constants, those of Nb₂O₅, SrTa₂O₆, LaLuO₃ and a bismuth borate.", "electronic_dielectric_constant": 2.76, "static_dielectric_constant": 8.22, "mean_born_charges_e": {"Ca": 2.37, "N": -2.07, "O": -1.81, "Si": 3.09}}, "run_times": ["r²SCAN+rVV10 relaxation, perturbation theory with a field and Allen–Feldman sums in our DFT code (94 atoms): 392 s on 16 vCPUs (AMD EPYC)."]}